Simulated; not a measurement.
{"fragment": "cyclo[C(CH3)CH2CH2CH2CH2]", "formula": "C6H11", "face": "ZrSi₂(021)", "about": "Part of a network of reactions for the thermal atomic layer deposition of ZrSi2 on itself. The slab was cut from the crystal at rev-vdW-DF2's lattice (a = 3.698, b = 14.789, c = 3.674 Å), and is 8.9 Å thick, with its lowest 56% of atoms held and Si outermost. In rev-vdW-DF2 it had the lowest surface energy, by only 2.8%, of 36 endings of 9 low-index faces that aren't polar, each in its smallest cell, at chemical potentials midway between those of the film's equilibria with its two neighbouring solids. In rev-vdW-DF2's tests of this slab with Cl, CO and an adatom, a finer k-mesh than the energies' moved an energy of adsorption by up to 0.02 eV (1.3%), a wider cell (where the site was the same) by 0.03 eV (2.3%), and more held layers by 0.10 eV (7.1%), where the percentages are of those energies' mean size. By rev-vdW-DF2's static energies this ending would take up more Si even at the film's Si-poor limit, so a lone fragment here binds to a face that would probably be partly covered.", "method": "Plane-wave PAW DFT. rev-vdW-DF2 made the structures and vibrations, from starts that learned potentials proposed, and r²SCAN+rVV10, optB88-vdW and RPBE are single points on those structures. optB88-vdW is close kin to rev-vdW-DF2, so their agreement shows little, and RPBE has no dispersion, so it binds large fragments too weakly. A star marks what is adsorbed. Each fragment is alone in its cell on a clean face, where a film that grows is crowded and rough. Energies are electronic, with no zero-point energy unless they say so. The slab is Zr18Si36, with its lowest 30 atoms held, in a cell of 0.92 nm² by 27.5 Å, with a dipole correction. Its k-mesh is 2×2 shifted for structures and 3×3 for energies, which are extrapolated from a Gaussian smearing of 0.2 eV. Each energy had a search for lower electronic states. rev-vdW-DF2's also tested for a magnet, and the other methods have spin only where it found one. Free molecules and solids were relaxed in rev-vdW-DF2 too, in cells and meshes of their own, and each method has one cutoff for them and the slab. Atoms count as bonded within 1.22 times the sum of their covalent radii plus 0.1 Å, and hollows of different stacking aren't told apart. Wavenumbers are with the slab held still, so by the reduced mass the stretch of a bond to one of its atoms is too low, by up to about half where that atom is much the lighter.", "search": "The learned potential PET-MAD relaxed 112 starts, which were made by docking it at random sites. It then tried 96 changes to the lowest. Another learned potential relaxed 144 more starts. DFT relaxed 5 of the proposed structures.", "known_errors": ["Against 9 binding energies of H, O and small molecules on Ru, Rh and Ir, derived from measurements, the mean absolute error was 0.33 eV (29% of the mean size) in rev-vdW-DF2, 0.49 (43%) in r²SCAN+rVV10, 0.33 (29%) in optB88-vdW and 0.29 (25%) in RPBE. In rev-vdW-DF2, all of them were too strong. RPBE's error is mostly that of NH₃ and two alkanes, which it binds too weakly or not at all. In rev-vdW-DF2, 7 differences between them of over 0.2 eV (0.61 on average) were 25% off, and 100% had the right sign. So rev-vdW-DF2 missed our pass mark (0.2 eV and 25%, with differences under 50% off and 85% right in sign). Trends between faces are barely tested. No measured case had a halogen, a precursor or a large ligand, or was on Mo or a compound.", "A random 75 early fragments were searched again, about three times as hard and from another seed. In rev-vdW-DF2 that found a state over 0.1 eV lower (3% of a mean formation energy) in 6 of them, by at most 0.8 eV. The larger ones among them had had about 50 to 65 starts on PET-MAD, where later ones have 112."], "first_starts_that_became_something_else_on_PET-MAD": {"cyclo[C(CH3)CH2CH2CH2CH]* + H*": 1}, "formation_energy_eV": {"reaction": "6 CH4(g) → cyclo[C(CH3)CH2CH2CH2CH2]* + 6.5 H2(g)", "rev-vdW-DF2": 3.6, "r²SCAN+rVV10": 4.08, "optB88-vdW": 3.58, "RPBE": 5.57, "range": "1.99 eV, 47% of their mean size (0.50 eV without RPBE)", "signs": "agree"}, "in_rev-vdW-DF2": {"bonded": "C to 1 Si", "bonds_to_the_slab_Å": {"C5–Si(s)": [1.95]}, "own_bonds_Å": {"C1–C5": 1.53, "C5–C6": 1.54, "C6–C9": 1.55, "C9–C12": 1.55, "C5–C15": 1.54, "C12–C15": 1.55}, "bader_charge_e": -0.66, "bader_charges_e": {"C1": -0.05, "C5": -0.57, "C6": 0.02, "C9": 0.03, "C12": 0.03, "C15": 0.02}, "work_function_eV": {"clean": 4.95, "with_it": 4.23}, "largest_move_of_a_slab_atom_Å": 0.17, "poses_and_their_eV_above_it_on_the_structures_mesh": [["C to 1 Si", 0.0], ["C to 1 Si; H to 1 Zr", 0.03], ["C to 1 Si; H to 1 Zr", 0.05]], "structure_Å": "C1 0.00 0.00 1.74; H2 0.10 1.03 1.34; H3 -0.92 -0.48 1.34; H4 -0.19 0.13 2.82; C5 1.25 -0.84 1.45; C6 2.49 -0.24 2.12; H7 3.41 -0.68 1.68; H8 2.57 0.85 1.99; C9 2.39 -0.66 3.61; H10 3.38 -0.82 4.04; H11 1.91 0.13 4.20; C12 1.53 -1.95 3.61; H13 0.61 -1.81 4.21; H14 2.06 -2.81 4.05; C15 1.16 -2.22 2.13; H16 0.18 -2.70 2.01; H17 1.92 -2.90 1.69; Si(s) 1.47 -1.00 -0.48"}, "run_times": ["a search for a fragment's poses with the learned potential PET-MAD (71 atoms): 469 s on 16 vCPUs (Intel Xeon).", "relaxations with a learned potential, and not DFT (71 atoms): 18 s on one shared H100.", "rev-vdW-DF2 relaxation of a slab, 6 runs (54 to 71 atoms): 18 to 319 s each on 16 vCPUs (AMD EPYC, Intel Xeon).", "rev-vdW-DF2 single point on a slab, with a search for lower electronic states, 3 runs (54 to 71 atoms): 10 to 461 s each on 16 vCPUs (AMD EPYC, Intel Xeon).", "r²SCAN+rVV10 single point on a slab, with a search for lower electronic states, 2 runs (54 to 71 atoms): 144 to 227 s each on 16 vCPUs (Intel Xeon).", "optB88-vdW single point on a slab, with a search for lower electronic states, 2 runs (54 to 71 atoms): 60 to 75 s each on 16 vCPUs (Intel Xeon).", "RPBE single point on a slab, with a search for lower electronic states, 2 runs (54 to 71 atoms): 29 to 42 s each on 16 vCPUs (Intel Xeon).", "rev-vdW-DF2 force constants of an adsorbate by finite differences in the DFT code, 3 runs (71 atoms): 386 to 888 s each on 16 vCPUs (Intel Xeon)."]}